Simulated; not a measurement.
{"film": "porous organosilicate glass (SiCOH) with two methyl groups to three Si", "guest": "Sc", "method": "Plane-wave PAW DFT in our DFT code, at Γ, in fixed periodic cells with one added atom of the guest. Many starts were proposed by a learned potential, and r²SCAN found every structure here, with a cutoff of 330 eV, coarse grids and a held total spin. Energies are single points at those structures, with a free spin and the program's search for lower electronic states, in r²SCAN, r²SCAN+rVV10 and PBEsol at 570 eV, and in HSE06 and DD-PBE0 at 510 eV. (The cutoffs are smooth, and the program's warnings quote their upper ends, 10% higher.) Another method may prefer another site, spin or path than r²SCAN's. DD-PBE0 is PBE0 with 1/ε∞ of exact exchange, here 0.54. A full shell with a wide gap was tested for a magnetic state only in r²SCAN. There is no spin–orbit coupling, and no thermal or zero-point term. A cell's highest filled and lowest empty Kohn–Sham levels are given where they lie at the guest, shifted for its images, which can put them outside the gap.", "cells": "The film is modelled by 5 periodic cells, with no surface, which were chosen from 12 for a low energy and a wide gap. Each was built from chosen groups, with no dangling bond, by Wooten, Winer and Weaire's bond switching on our own rough springs, at a chosen 1.12 g/cm³ and around a pore about 1 nm wide, so its chemistry is assumed, and a deposited film has more defects. The learned potential PET-MAD-S 1.6 then relaxed each, with or without a brief anneal, and kept whichever of 50 or more local disturbances lowered it, and r²SCAN+rVV10 relaxed it to zero stress. This record uses 3 of them.", "check_against_measurements": "We found no measured energy of solution or charge level to check these against. Ten ions' bonds in silica, two silicate glasses and As₂Se₃ were a mean of 3.7% from those in X-ray absorption, and mostly too long, which missed our mark of 3%. The measured ions have compensating charges nearby, which these lack, and six are in a glass of another composition.", "known_errors": "Cells scatter by a median 0.14 eV, and in 10 trials another seed's first search moved the stablest energy by a mean of 0.15 eV (each about 6% of a typical one), and at worst by 0.65 eV. In cells four times as large, 9 energies at charge +1 moved by a mean of 0.02 eV (about 1%), 16 at +2 by 0.10 eV (2%), and 10 at higher charges by 0.25 eV (5%), and at worst by 0.53 eV. About a tenth of charged sites have a potential that is centred away from the guest, and can be further off. VASP's r²SCAN, at the same structures, differed from 21 energies of solution by a mean of 0.04 eV (1.5%). A search twice as hard found a site over 0.1 eV lower for 16 of 81 charges, and ended that much higher for 3. Real films have rarer and deeper sites, and other defects, than a few small cells do, and their density may differ.", "film_alone": {"atoms_in_a_cell": {"Si": 27, "C": 18, "O": 45, "H": 54}, "density_g_per_cm3": 1.29, "r²SCAN_permittivity_at_Γ_as_a_median_of_three_cells": {"static": 2.59, "optical": 1.85}, "gap_at_Γ_eV": {"r²SCAN": 6.39, "r²SCAN+rVV10": 6.26, "PBEsol": 5.65, "HSE06": 7.02, "DD-PBE0": 10.24}}, "definitions": "An energy of solution is that of moving one atom from its own crystal (hcp Sc, relaxed in each semilocal method on a dense mesh), or from the vacuum, to the lowest site found in a cell. Any electrons go to or from the middle of that method's gap. A real contact sets another Fermi level, and each eV higher adds the charge × 1 eV, so a negative energy needn't mean that the metal dissolves. A charge is the whole cell's, and needn't be the guest's oxidation state. Its images are corrected by Kumagai and Oba's scheme. Charges from 0 to +2 were tried. A learned potential relaxed over 100 starts in a cell, in its voids and its bonds, and at each charge r²SCAN relaxed the lowest few and some others. In cell 1 r²SCAN also started from low sites found there for Sc. The guest replaces no atom, so a slow reaction with the film could end lower. A charge has values only if r²SCAN leaves no loose electron, hole or spin in the film in at least half of the cells, though the film's own bonds may take up or give a pair of electrons. A level under 0 or over the gap lies in a band. Two of the film's atoms count as bonded up to 0.33 Å over their covalent radii's sum, unless both are Si, Ge, B or P and they share two or more N, O or C neighbours. A bond is listed as broken or made only if their distance also changes by over 0.5 Å, and a metal's contacts with metals, Si or Ge aren't listed.", "stablest_charge_at_mid-gap": {"r²SCAN": "+1", "r²SCAN+rVV10": "+1", "PBEsol": "+1", "HSE06": "+1", "DD-PBE0": "+1"}, "its_mean_energy_of_solution_eV": {"from_its_crystal": {"r²SCAN": -0.48, "r²SCAN+rVV10": -0.56, "PBEsol": -0.41}, "from_the_free_atom": {"r²SCAN": -4.49, "r²SCAN+rVV10": -4.76, "PBEsol": -4.94, "HSE06": -4.4, "DD-PBE0": -4.55}}, "references'_moments_μB": {"the_free_atom": 1.0, "an_atom_of_its_crystal": {"r²SCAN": 0.7, "r²SCAN+rVV10": 0.7, "PBEsol": 0.0}}, "mean_charge_levels_over_the_valence_edge_eV": {"r²SCAN": {"+2/+1": 1.61, "+1/0": 4.67}, "r²SCAN+rVV10": {"+2/+1": 1.66, "+1/0": 4.68}, "PBEsol": {"+2/+1": 1.23, "+1/0": 4.31}, "HSE06": {"+2/+1": 2.43, "+1/0": 5.35}, "DD-PBE0": {"+2/+1": 4.89, "+1/0": 7.68}}, "methods_agree_on": {"the_stablest_charge": true, "the_sign_from_its_crystal": true, "the_sign_from_the_free_atom": true}, "by_charge": {"0": {"mean_from_its_crystal_eV": {"r²SCAN": 0.99, "r²SCAN+rVV10": 0.99, "PBEsol": 1.07}, "mean_from_the_free_atom_eV": {"r²SCAN": -3.02, "r²SCAN+rVV10": -3.21, "PBEsol": -3.46, "HSE06": -2.56, "DD-PBE0": -1.99}, "r²SCAN_lowest_sites": {"cell 1": {"from_its_crystal_eV": 0.96, "film's_bonds_changed": {"broken": {"Si–O": 2}}, "neighbours_Å": "O 1.90, O 1.94, O 2.32, O 2.41, Si 2.69", "guest's_Bader_charge_e": 1.96, "cell's_moment_μB": 1.0, "guest's_Hirshfeld_moment_μB": 0.18, "highest_filled_level": {"over_the_film's_valence_edge_eV": 3.96, "share_on_the_guest": 0.17}, "lowest_empty_level": {"over_the_film's_valence_edge_eV": 5.54, "share_on_the_guest": 0.31}, "atoms_within_3.6_Å_of_the_guest_xyz": "O -1.53 1.09 0.28; O 0.58 -1.15 1.45; O 1.53 1.65 -0.56; O 1.83 -0.64 -1.44; Si -1.04 -1.51 -1.97; Si 2.73 0.72 -1.26; Si -3.09 1.29 -0.08; O 0.27 -2.58 -2.26; Si 1.79 -2.20 -1.99; Si 0.72 -1.93 2.84"}, "cell 2": {"from_its_crystal_eV": 1.02, "film's_bonds_changed": {"broken": {"Si–O": 2}}, "neighbours_Å": "O 1.93, O 1.96, O 2.13, O 2.25, O 2.47", "guest's_Bader_charge_e": 2.03, "cell's_moment_μB": 1.0, "guest's_Hirshfeld_moment_μB": 0.19, "highest_filled_level": {"over_the_film's_valence_edge_eV": 3.78, "share_on_the_guest": 0.16}, "lowest_empty_level": {"over_the_film's_valence_edge_eV": 5.54, "share_on_the_guest": 0.26}, "atoms_within_3.6_Å_of_the_guest_xyz": "O 0.24 -0.83 1.72; O -0.17 1.92 0.37; O -1.79 -0.15 -1.14; O 2.12 -0.55 -0.50; O 0.92 0.90 -2.10; Si -1.51 -1.98 -1.18; Si 2.47 0.60 -1.65; H 2.03 1.56 1.80; Si 1.24 -1.90 2.36; Si 2.68 -2.12 -0.29; Si -2.46 0.81 -2.27; Si -0.87 3.29 0.80; O 2.13 -2.59 1.14"}, "cell 3": {"from_its_crystal_eV": 0.99, "film's_bonds_changed": {"broken": {"Si–O": 2}}, "neighbours_Å": "O 1.90, O 1.97, O 2.13, O 2.15, O 2.37", "guest's_Bader_charge_e": 2.12, "cell's_moment_μB": 1.0, "guest's_Hirshfeld_moment_μB": 0.02, "highest_filled_level": {"over_the_film's_valence_edge_eV": 4.43, "share_on_the_guest": 0.01}, "lowest_empty_level": {"over_the_film's_valence_edge_eV": 5.82, "share_on_the_guest": 0.77}, "atoms_within_3.6_Å_of_the_guest_xyz": "O -0.26 1.16 1.47; O 1.92 -0.44 -0.04; O 0.26 0.94 -1.89; O -1.93 0.20 -0.93; O -0.37 -2.30 0.45; O 1.05 -2.17 -1.75; Si 2.35 -1.21 -1.38; Si -1.43 0.89 -2.58; H -0.86 -0.64 3.05; Si 0.04 -3.15 -0.95; Si -0.78 2.57 2.04; H 2.54 1.28 1.94; Si 1.64 1.18 -2.80; Si -0.18 -2.79 2.05; Si -3.52 0.25 -0.47"}}}, "+1": {"mean_from_its_crystal_eV": {"r²SCAN": -0.48, "r²SCAN+rVV10": -0.56, "PBEsol": -0.41}, "mean_from_the_free_atom_eV": {"r²SCAN": -4.49, "r²SCAN+rVV10": -4.76, "PBEsol": -4.94, "HSE06": -4.4, "DD-PBE0": -4.55}, "r²SCAN_lowest_sites": {"cell 1": {"from_its_crystal_eV": -0.76, "charge_correction_in_that_eV": 0.53, "film's_bonds_changed": {"broken": {"Si–O": 3, "C–H": 1}, "made": {"Si–O": 1, "Si–H": 1, "Si–C": 1}}, "neighbours_Å": "O 1.89, O 1.90, O 2.26, O 2.28, O 2.35, O 2.50", "guest's_Bader_charge_e": 2.1, "cell's_moment_μB": 0, "lowest_empty_level": {"over_the_film's_valence_edge_eV": 4.43, "share_on_the_guest": 0.77}, "atoms_within_3.6_Å_of_the_guest_xyz": "O -1.04 1.52 0.42; O 1.76 0.73 -0.01; O -0.04 0.29 -2.24; O 0.65 -1.41 1.68; O 0.87 -2.09 -0.65; O -2.03 -0.76 -1.24; Si 1.79 -2.23 0.72; Si -1.22 -0.79 -2.66; Si -0.82 3.00 -0.22; O 0.14 2.85 -1.55; Si 3.26 0.27 0.33; Si 0.44 1.82 -2.75; H -3.05 -0.15 1.62; O 3.14 -1.36 0.63; Si 0.13 -3.19 -1.65"}, "cell 2": {"from_its_crystal_eV": -0.4, "charge_correction_in_that_eV": 0.52, "film's_bonds_changed": {"broken": {"Si–O": 1, "C–H": 1}, "made": {"Si–H": 1}}, "neighbours_Å": "O 1.91, C 2.22, O 2.23, O 2.25, O 2.31, O 2.33", "guest's_Bader_charge_e": 1.99, "cell's_moment_μB": 0, "highest_filled_level": {"over_the_film's_valence_edge_eV": 0.25, "share_on_the_guest": 0.16}, "lowest_empty_level": {"over_the_film's_valence_edge_eV": 4.39, "share_on_the_guest": 0.76}, "atoms_within_3.6_Å_of_the_guest_xyz": "O -1.59 0.54 0.91; C -0.70 -0.10 -2.11; O 0.69 -1.66 1.32; O 2.02 0.99 0.13; O -1.01 -2.04 -0.37; O -0.08 2.33 0.09; H 0.14 -0.42 -2.75; Si -1.65 2.15 0.72; H -1.14 0.81 -2.52; Si -1.81 -1.48 -1.74; Si -0.50 -2.78 0.97; Si 1.52 2.60 0.01; Si 1.97 -1.56 2.39; Si 3.52 0.31 0.51"}, "cell 3": {"from_its_crystal_eV": -0.29, "charge_correction_in_that_eV": 0.53, "film's_bonds_changed": {"broken": {"Si–O": 1, "C–H": 2}, "made": {"Si–H": 1, "C–H": 1}}, "neighbours_Å": "O 1.91, C 2.18, O 2.26, O 2.27, O 2.29", "guest's_Bader_charge_e": 2.03, "cell's_moment_μB": 0, "highest_filled_level": {"over_the_film's_valence_edge_eV": -0.02, "share_on_the_guest": 0.17}, "lowest_empty_level": {"over_the_film's_valence_edge_eV": 4.02, "share_on_the_guest": 0.79}, "atoms_within_3.6_Å_of_the_guest_xyz": "O 0.61 -1.67 0.70; C -1.88 0.84 0.72; O 0.89 1.47 -1.47; O 1.48 1.48 0.87; O -0.71 -0.20 -2.17; H -1.86 1.83 0.25; H -1.90 0.98 1.80; Si 0.51 0.69 -2.88; Si 2.00 2.26 -0.52; Si -3.35 -0.11 0.21; O -3.06 -0.85 -1.21; Si 1.71 -2.77 1.21; H -0.33 0.79 3.39; Si 1.76 1.71 2.52; Si -2.24 -0.82 -2.59; H 2.31 -0.93 -2.52"}}}, "+2": {"mean_from_its_crystal_eV": {"r²SCAN": 1.1, "r²SCAN+rVV10": 0.91, "PBEsol": 1.19}, "mean_from_the_free_atom_eV": {"r²SCAN": -2.91, "r²SCAN+rVV10": -3.29, "PBEsol": -3.34, "HSE06": -3.31, "DD-PBE0": -4.33}, "r²SCAN_lowest_sites": {"cell 1": {"from_its_crystal_eV": 1.08, "charge_correction_in_that_eV": 2.12, "film's_bonds_changed": "none", "neighbours_Å": "O 2.33, O 2.33, O 2.33, O 2.37, H 2.37, H 2.43, O 2.45, O 2.55", "guest's_Bader_charge_e": 1.66, "cell's_moment_μB": 1.0, "guest's_Hirshfeld_moment_μB": 0.83, "highest_filled_level": {"over_the_film's_valence_edge_eV": 1.62, "share_on_the_guest": 0.8}, "lowest_empty_level": {"over_the_film's_valence_edge_eV": 2.74, "share_on_the_guest": 0.76}, "atoms_within_3.6_Å_of_the_guest_xyz": "O -2.10 0.85 0.53; O -1.00 -1.10 -1.80; O -0.11 -1.97 1.25; O -0.30 0.95 2.15; H 0.64 2.18 -0.69; H -0.22 1.29 -2.05; O 1.17 -1.96 -0.90; O 2.02 0.53 1.47; C 0.40 2.15 -1.76; Si -1.92 0.63 2.17; Si 1.24 -2.66 0.59; Si 0.13 -2.29 -2.17; Si 1.20 0.99 2.86; O -2.13 -0.94 2.51; Si -1.53 -2.39 2.05; O 2.50 -2.04 1.36; Si 3.23 -0.58 1.31"}, "cell 2": {"from_its_crystal_eV": 0.94, "charge_correction_in_that_eV": 2.08, "film's_bonds_changed": "none", "neighbours_Å": "O 2.29, O 2.32, O 2.36, O 2.37, O 2.39, O 2.40, O 2.46", "guest's_Bader_charge_e": 1.65, "cell's_moment_μB": 1.0, "guest's_Hirshfeld_moment_μB": 0.8, "highest_filled_level": {"over_the_film's_valence_edge_eV": 1.74, "share_on_the_guest": 0.79}, "lowest_empty_level": {"over_the_film's_valence_edge_eV": 2.88, "share_on_the_guest": 0.77}, "atoms_within_3.6_Å_of_the_guest_xyz": "O 0.70 1.47 1.60; O -0.31 -0.74 -2.17; O 0.82 -0.97 1.99; O -2.35 -0.02 0.25; O -1.01 -2.06 0.67; O -1.24 1.46 -1.44; O 2.23 0.32 -1.00; Si -0.54 0.79 -2.76; Si 0.65 0.42 2.89; Si -2.61 1.44 -0.51; Si 0.19 -2.49 1.72; O 1.38 2.70 -0.56; Si -2.60 -1.61 0.61; Si 2.00 1.78 -1.74; O 0.89 1.53 -2.89; Si 1.42 2.89 1.07; H -1.80 2.71 1.43; O -0.86 0.47 3.43; Si -0.23 -2.32 -2.73"}, "cell 3": {"from_its_crystal_eV": 1.29, "charge_correction_in_that_eV": 1.99, "film's_bonds_changed": "none", "neighbours_Å": "O 2.23, O 2.25, O 2.25, O 2.25, O 2.26, O 2.42", "guest's_Bader_charge_e": 1.62, "cell's_moment_μB": 1.0, "guest's_Hirshfeld_moment_μB": 0.81, "highest_filled_level": {"over_the_film's_valence_edge_eV": 1.52, "share_on_the_guest": 0.78}, "lowest_empty_level": {"over_the_film's_valence_edge_eV": 3.0, "share_on_the_guest": 0.76}, "atoms_within_3.6_Å_of_the_guest_xyz": "O 1.35 0.47 -1.71; O 2.17 -0.04 0.57; O -1.38 1.03 1.45; O -1.09 0.47 -1.91; O 0.55 -1.71 1.38; O -1.85 -1.32 0.82; Si -2.71 0.07 1.09; Si 0.23 0.29 -2.93; Si 2.80 0.48 -0.89; Si 2.11 -1.25 1.73; Si -0.92 -2.41 1.65; O -3.19 0.57 -0.36; Si -2.71 1.00 -1.87"}}}}, "doubts": ["The cells are too small for a higher charge, which may be stabler."], "run_times": ["the guest's starting places, by geometry alone, 3 runs: 13 to 25 s each on 4 vCPUs (AMD EPYC, Intel Xeon).", "relaxations with a learned potential, and not DFT, 18 runs (145 atoms): 6 to 38 s each on one shared H100.", "relaxations at each charge, in r²SCAN at the searches' cutoff, in our DFT code (145 atoms): 158 s on one H200.", "relaxations at each charge, in r²SCAN at the searches' cutoff, in our DFT code, 6 runs (145 atoms): 127 to 893 s each on 4 vCPUs (AMD EPYC, AMD EPYC 9755).", "relaxations of the film with the guest taken out, in r²SCAN at the searches' cutoff, in our DFT code, 4 runs (144 atoms): 429 to 932 s each on 4 vCPUs (AMD EPYC 9755).", "single points in r²SCAN, with the search for lower states, in our DFT code, 4 runs (144 atoms): 65 to 257 s each on 8 vCPUs (AMD EPYC 9755).", "single points in r²SCAN, then r²SCAN+rVV10, then PBEsol, with the search for lower states, in our DFT code, 12 runs (144 to 145 atoms): 53 to 493 s each on 8 vCPUs (AMD EPYC, AMD EPYC 9755, Intel Xeon).", "single points in HSE06, then DD-PBE0, with the search for lower states, in our DFT code, 3 runs (144 atoms): 16 to 21 s each on one H200.", "single points in HSE06, then DD-PBE0, with the search for lower states, in our DFT code, 9 runs (145 atoms): 30 to 48 s each on one H100.", "relaxations at each charge, in r²SCAN at the searches' cutoff, in our DFT code, 2 runs (145 atoms): 123 to 144 s each on one H100.", "the free atom in r²SCAN, in our DFT code (1 atoms): 70 s on 8 vCPUs (AMD EPYC).", "the free atom in r²SCAN+rVV10, in our DFT code (1 atoms): 98 s on 8 vCPUs (AMD EPYC).", "the free atom in PBEsol, in our DFT code (1 atoms): 54 s on 8 vCPUs (AMD EPYC).", "the free atom in HSE06, in our DFT code (1 atoms): 101 s on 8 vCPUs (AMD EPYC).", "the free atom in DD-PBE0, in our DFT code (1 atoms): 2,729 s on 8 vCPUs (AMD EPYC).", "the guest's own crystal, relaxed in r²SCAN, in our DFT code (2 atoms): 36 s on 8 vCPUs (AMD EPYC).", "the guest's own crystal, relaxed in r²SCAN+rVV10, in our DFT code (2 atoms): 35 s on 8 vCPUs (AMD EPYC).", "the guest's own crystal, relaxed in PBEsol, in our DFT code (2 atoms): 18 s on 8 vCPUs (AMD EPYC)."]}